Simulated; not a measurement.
{"reaction": "Rh(thd)3 → Rh(thd)2 + thd", "what": "Loss of thd from tris(2,2,6,6-tetramethyl-3,5-heptanedionato)rhodium as a radical, in the gas", "ligands": {"thd": "2,2,6,6-tetramethyl-3,5-heptanedionato"}, "about": "Each species is calculated as one uncharged molecule in vacuum, in its lowest form found, whatever its form in a real solid, liquid or vapour. Molecules are chosen to fill series, and some have never been made.", "series": ["Loss of thd from M(thd)3 as a radical, in the gas", "Loss of X from RhX3 as a radical, in the gas"], "method": {"program": "The DFT code, in Gaussian basis sets, with all electrons and scalar relativity (X2C).", "structures": "Shapes, conformers and spins were searched with the learned potential OrbMol-v2. The lowest few of each spin were then relaxed in PBE0-D3(BJ), which also gave the harmonic vibrations. That used x2c-TZVPPall on C and H, and the energies' basis on other atoms.", "energies": "Single points on those structures, each with a search for lower electronic states, in x2c-TZVPPall (quadruple zeta from K on) with added diffuse functions, and with no counterpoise correction. Open shells are unrestricted, and so is a singlet where that lowers it. Each species has the spin that is lowest in ωB97M-V, which is the main method. ωB97M(2) is a double hybrid. Its second-order term can fail badly for a partly filled d shell, above all in the first row.", "thermal_terms": "An ideal gas at 1 bar, of rigid rotors with PBE0-D3(BJ)'s unscaled harmonic vibrations. The entropy of modes under about 100 cm⁻¹ is damped by Grimme's formula. Only one conformer counts, so entropies and free energies of floppy molecules are rough. All the methods share these terms, and the spin–orbit shift.", "charges_and_bond_orders": "Intrinsic charges and spin populations come from the DFT code's own form of intrinsic atomic orbitals, and bond orders are Wiberg–Mayer indices in similar orbitals.", "spin_orbit_coupling": "Its shift is that of self-consistent two-component PBE0, in a triple-zeta basis with spin–orbit core potentials on heavy atoms. A light degenerate radical has its first-order lowering instead, and a free F, Cl or Br atom has its hydride's shift plus that lowering (an atom's from the DFT code's built-in PBE atom)."}, "check_against_measurements": "This reaction counts as unchecked, as the check had too few cases like it. On 30 measured transition metals' bond enthalpies (nearly all to F, Cl or methyl, and none of them to Zr or Hf), ωB97M-V is off by a mean of 18 kJ/mol (4.8%), and passes the marks that were set beforehand.", "check_of_the_search": "Of 139 random reactions that were searched again, with 2.5 times the effort and other random starts, 0 of 263 species and 2 of 32 saddles came out over 4 kJ/mol lower. The largest fall in a barrier was 41 kJ/mol (13%). The reaction enthalpies moved by a mean of 0.1 kJ/mol (0.04%). That leaves out 1 whose repeat hadn't ended.", "products_less_reactants": {"enthalpy_at_298_K_kJ_per_mol": {"ωB97M-V": 307.3, "PBE0-D3(BJ)": 303.0, "r²SCAN-D4": 326.5, "ωB97M(2)": 335.6}, "agreement": "The 4 values agree on its sign. They span 33 kJ/mol, or 11% of ωB97M-V's.", "its_parts_kJ_per_mol": {"ωB97M-V electronic energy": 328.9, "spin–orbit shift": -6.9, "PBE0-D3(BJ) zero-point energy": -18.4, "heating to 298 K": 3.6}, "PBE0-D3(BJ)_entropy_at_298_K_J_per_mol_K": 262, "ωB97M-V_Gibbs_energy_at_1_bar_kJ_per_mol": {"298 K": 229, "500 K": 175, "700 K": 121}, "D3(BJ)_dispersion's_part_of_PBE0's_value_kJ_per_mol": 49.3}, "the_broken_bond_in_PBE0-D3(BJ)": {"ligand": "thd", "binds": "by 2 of its 2 possible donor atoms", "distances_Å": {"Rh–O": [1.983, 1.984]}, "sum_of_those_bonds'_orders": 0.84, "ligand's_intrinsic_charge_e": -0.41, "ligand's_Bader_charge_e": -0.51, "electronic_energy_to_part_the_unrelaxed_fragments_kJ_per_mol": 465, "their_relaxation_afterwards_kJ_per_mol": {"the rest": -90, "the ligand": -49}}, "ceilings_on_the_rate": {"method": "A rough ceiling, as no path was searched: the equilibrium constant, times the rate at which the two products would rejoin if every collision of hard spheres 5 Å across did so, and at most kT/h. A barrier to rejoining, a change of spin or the need to line up makes the real rate lower, perhaps by powers of ten. It's the forward rate alone, in the high-pressure limit, so a small molecule at a reactor's pressure can be far slower, and a surface far faster. The rates aren't checked against measurements, and an error of 10 kJ/mol changes one 8-fold at 300 °C. The methods share their entropies, whose error can be tenfold too, and isn't in the spread.", "200 °C": {"log10_of_the_rate_per_s": {"ωB97M-V": -10.6, "PBE0-D3(BJ)": -10.1, "r²SCAN-D4": -12.7, "ωB97M(2)": -13.7}, "spread_across_methods_in_powers_of_ten": 3.6, "in_ωB97M-V": {"set_by": "the products' parting", "ΔH_kJ_per_mol": 307, "log10_of_the_prefactor_of_exp(−ΔH/RT)_per_s": 23.3}}, "300 °C": {"log10_of_the_rate_per_s": {"ωB97M-V": -4.7, "PBE0-D3(BJ)": -4.3, "r²SCAN-D4": -6.4, "ωB97M(2)": -7.3}, "spread_across_methods_in_powers_of_ten": 3.0, "in_ωB97M-V": {"set_by": "the products' parting", "ΔH_kJ_per_mol": 306, "log10_of_the_prefactor_of_exp(−ΔH/RT)_per_s": 23.2}}, "400 °C": {"log10_of_the_rate_per_s": {"ωB97M-V": -0.5, "PBE0-D3(BJ)": -0.2, "r²SCAN-D4": -2.0, "ωB97M(2)": -2.7}, "spread_across_methods_in_powers_of_ten": 2.5, "in_ωB97M-V": {"set_by": "the products' parting", "ΔH_kJ_per_mol": 305, "log10_of_the_prefactor_of_exp(−ΔH/RT)_per_s": 23.2}}}, "species": [{"species": "Rh(thd)3", "name": "tris(2,2,6,6-tetramethyl-3,5-heptanedionato)rhodium", "formula": "C33H57O6Rh", "spin": "singlet", "spins_tried": ["singlet", "triplet", "quintet"], "starts_relaxed": {"by the learned potential": 86, "by DFT, until clearly higher": 6}, "in_PBE0-D3(BJ)": {"bonds_to_the_centre": [{"ligand": "thd", "count": 3, "binds": "by 2 of its 2 possible donor atoms", "distances_Å": {"Rh–O": [1.983, 1.984]}, "sum_of_those_bonds'_orders": 0.84, "ligand's_intrinsic_charge_e": -0.41}], "angles_degrees": {"O–Rh–O": [88, 89, 94, 176]}, "centre's_charge_e": {"intrinsic": 1.23, "Bader": 1.53}, "dipole_moment_D": 0.04, "highest_filled_level_eV": -6.07, "orbital_gap_eV": 5.12, "zero_point_energy_kJ_per_mol": 2234.4, "entropy_at_298_K_J_per_mol_K": 1070, "strongest_harmonic_infrared_bands_[cm⁻¹,km/mol]": [[1492, 395], [1566, 1041], [1629, 1382], [3047, 455], [3121, 472]], "atoms_Å": "Rh 0.000 0.000 0.000; C 4.906 2.200 0.792; C 3.759 1.980 -0.184; C 4.272 1.198 -1.398; C 3.215 3.336 -0.640; C 2.592 1.185 0.403; O 1.638 1.040 -0.413; C 2.640 0.693 1.711; C 1.654 -0.060 2.354; C 1.825 -0.506 3.807; C 3.155 -0.094 4.424; C 1.703 -2.032 3.841; C 0.680 0.119 4.609; O 0.559 -0.441 1.851; H 5.347 1.258 1.122; H 4.588 2.762 1.672; H 5.691 2.776 0.298; H 4.664 0.224 -1.097; H 3.471 1.038 -2.118; H 5.077 1.754 -1.883; H 4.010 3.913 -1.117; H 2.839 3.911 0.210; H 2.399 3.205 -1.350; H 3.523 0.919 2.279; H 3.198 -0.455 5.454; H 4.002 -0.525 3.887; H 3.273 0.991 4.449; H 2.508 -2.501 3.271; H 1.765 -2.385 4.873; H 0.753 -2.352 3.415; H 0.744 1.210 4.595; H -0.284 -0.173 4.194; H 0.732 -0.212 5.649; C -0.836 -0.446 -5.351; C -1.126 0.349 -4.086; C -2.635 0.354 -3.826; C -0.631 1.787 -4.267; C -0.454 -0.217 -2.834; O -0.687 0.472 -1.800; C 0.320 -1.378 -2.894; C 0.964 -2.007 -1.824; C 1.804 -3.267 -2.038; C 1.238 -4.362 -1.131; C 1.814 -3.761 -3.478; C 3.236 -2.932 -1.609; O 0.940 -1.634 -0.617; H -1.197 -1.473 -5.279; H 0.231 -0.468 -5.582; H -1.347 0.025 -6.194; H -2.870 0.930 -2.932; H -3.011 -0.662 -3.689; H -3.156 0.798 -4.678; H -0.838 2.380 -3.378; H -1.131 2.245 -5.123; H 0.446 1.809 -4.449; H 0.431 -1.836 -3.860; H 1.848 -5.264 -1.215; H 0.215 -4.615 -1.416; H 1.232 -4.036 -0.091; H 2.428 -4.662 -3.542; H 0.812 -4.019 -3.826; H 2.240 -3.023 -4.159; H 3.660 -2.149 -2.241; H 3.866 -3.820 -1.696; H 3.256 -2.586 -0.576; C -3.286 -2.858 1.685; C -3.809 -1.695 0.838; C -5.106 -1.176 1.443; C -4.076 -2.178 -0.591; C -2.701 -0.644 0.759; O -1.623 -1.104 0.285; C -2.922 0.670 1.179; C -2.005 1.724 1.136; C -2.376 3.114 1.654; C -3.809 3.220 2.157; C -2.167 4.108 0.509; C -1.413 3.440 2.800; O -0.823 1.666 0.694; H -2.364 -3.256 1.265; H -4.032 -3.655 1.719; H -3.085 -2.536 2.709; H -5.839 -1.986 1.467; H -4.966 -0.826 2.467; H -5.534 -0.362 0.853; H -3.163 -2.569 -1.041; H -4.830 -2.969 -0.580; H -4.446 -1.363 -1.217; H -3.896 0.893 1.573; H -4.533 3.003 1.370; H -3.992 4.240 2.502; H -3.997 2.549 2.997; H -1.144 4.060 0.139; H -2.370 5.123 0.858; H -2.842 3.893 -0.322; H -1.608 4.448 3.173; H -1.541 2.740 3.629; H -0.379 3.384 2.461"}}, {"species": "Rh(thd)2", "name": "bis(2,2,6,6-tetramethyl-3,5-heptanedionato)rhodium", "formula": "C22H38O4Rh", "spin": "doublet", "⟨S²⟩_in_ωB97M-V": 0.753, "spins_tried": ["doublet", "quartet"], "starts_relaxed": {"by the learned potential": 70, "by DFT, until clearly higher": 4}, "in_PBE0-D3(BJ)": {"bonds_to_the_centre": [{"ligand": "thd", "count": 2, "binds": "by 2 of its 2 possible donor atoms", "distances_Å": {"Rh–O": [1.977, 1.977]}, "sum_of_those_bonds'_orders": 0.88, "ligand's_intrinsic_charge_e": -0.46}], "angles_degrees": {"O–Rh–O": [88, 92, 180]}, "centre's_charge_e": {"intrinsic": 0.91, "Bader": 1.13}, "centre's_intrinsic_spin_population": 0.93, "dipole_moment_D": 0.0, "highest_filled_level_eV": -5.93, "orbital_gap_eV": 3.39, "zero_point_energy_kJ_per_mol": 1485.2, "entropy_at_298_K_J_per_mol_K": 810, "strongest_harmonic_infrared_bands_[cm⁻¹,km/mol]": [[1463, 332], [1568, 879], [1607, 821], [3047, 312], [3121, 316]], "atoms_Å": "Rh 0.000 0.000 0.000; C -1.768 2.059 3.802; C -1.972 0.542 3.749; C -3.377 0.235 3.222; C -1.823 -0.034 5.150; C -0.970 -0.023 2.743; O -1.095 0.466 1.579; C -0.028 -0.983 3.119; C 0.941 -1.540 2.282; C 1.945 -2.566 2.804; C 1.769 -3.844 1.978; C 3.349 -1.999 2.573; C 1.773 -2.894 4.281; O 1.092 -1.267 1.052; H -2.506 2.507 4.471; H -0.773 2.307 4.178; H -1.881 2.498 2.812; H -3.512 0.648 2.223; H -3.551 -0.843 3.176; H -4.125 0.671 3.888; H -1.985 -1.114 5.165; H -2.569 0.420 5.805; H -0.839 0.175 5.574; H -0.045 -1.314 4.141; H 1.899 -3.637 0.917; H 0.775 -4.272 2.126; H 2.508 -4.587 2.285; H 4.098 -2.730 2.883; H 3.501 -1.766 1.520; H 3.503 -1.087 3.154; H 1.908 -2.014 4.912; H 2.525 -3.629 4.574; H 0.791 -3.325 4.490; C -3.355 1.998 -2.556; C -1.952 2.559 -2.806; C -1.764 3.844 -1.994; C -1.793 2.872 -4.287; C -0.946 1.534 -2.284; O -1.094 1.267 -1.053; C 0.023 0.977 -3.120; C 0.968 0.020 -2.744; C 1.971 -0.543 -3.749; C 1.810 0.019 -5.155; C 3.375 -0.217 -3.231; C 1.783 -2.062 -3.789; O 1.095 -0.466 -1.579; H -3.498 1.775 -1.500; H -3.517 1.080 -3.127; H -4.105 2.728 -2.867; H -0.771 4.268 -2.156; H -2.505 4.586 -2.301; H -1.885 3.647 -0.930; H -2.548 3.603 -4.582; H -0.814 3.301 -4.510; H -1.932 1.985 -4.908; H 0.037 1.305 -4.144; H 2.556 -0.436 -5.810; H 0.826 -0.201 -5.571; H 1.964 1.100 -5.181; H 4.125 -0.651 -3.896; H 3.538 0.863 -3.195; H 3.519 -0.620 -2.229; H 0.789 -2.325 -4.159; H 1.904 -2.492 -2.795; H 2.523 -2.509 -4.457"}}, {"species": "thd", "name": "the neutral radical of the 2,2,6,6-tetramethyl-3,5-heptanedionato ligand", "formula": "C11H19O2", "smiles": "CC(C)(C)C(=O)C=C([O])C(C)(C)C", "spin": "doublet", "⟨S²⟩_in_ωB97M-V": 0.768}], "run_times": ["search over shapes, conformers and spins, with the learned potential OrbMol-v2, 3 runs (32 to 97 atoms): 176 to 5,142 s each on 4 vCPUs (AMD EPYC).", "PBE0-D3(BJ) relaxations and vibrations, in the DFT code, 2 runs (65 to 97 atoms): 267 to 333 s each on one H200.", "single points in four functionals, with PBE0's charges and bond orders, in the DFT code, 2 runs (65 to 97 atoms): 111 to 126 s each on one H200.", "PBE0-D3(BJ) relaxations and vibrations, in the DFT code (32 atoms): 229 s on 16 vCPUs (AMD EPYC).", "single points in four functionals, with PBE0's charges and bond orders, in the DFT code (32 atoms): 104 s on 16 vCPUs (AMD EPYC).", "PBE0 single points without and with spin–orbit coupling, in the DFT code, 2 runs (65 to 97 atoms): 113 to 980 s each on 32 vCPUs (AMD EPYC).", "PBE0 single points without and with spin–orbit coupling, in the DFT code (32 atoms): 446 s on 8 vCPUs (AMD EPYC).", "PBE0-D3(BJ) single points of the two unrelaxed fragments, in the DFT code (65 atoms): 60 s on 32 vCPUs (AMD EPYC)."]}